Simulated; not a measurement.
{"material": "amorphous Sn₅₇Zn₂₅In₁₈ oxide", "family": "amorphous oxide semiconductors", "design": {"base": "Sn", "second": "In", "second_percent": 18, "third": "Zn", "third_percent": 25, "fourth": null, "fourth_percent": 0}, "nominal_atomic_percent": {"In": 6.77, "O": 62.41, "Sn": 21.43, "Zn": 9.4}, "method": "One cell of this glass, which learned potentials quenched from the melt and DFT then relaxed. One cell's values scatter about the glass's. Springs kept the hot anions from pairing. So fast a quench leaves more disorder than a real glass has, and the composition may really crystallise or unmix. VASP then calculated the cells in r²SCAN+rVV10 at one k-point, without spin. A cell counts as relaxed if no force is over 0.15 eV/Å. A learned potential proposes how the ions follow a strain or a field, and directions in which it slides are pinned. That can leave one cell's modulus a fifth too high. The moduli are Voigt's averages, an upper bound. Neighbours are counted within 1.32 times the cation's usual distance to its three nearest anions, and their means are over the cations. The mean bond length averages each kind of bond's median. The formation energy is from the elements' crystals and molecules, whose runs had their own cutoff and k-meshes, with no correction. The electrons' responses are plain r²SCAN's. ε∞ is from our DFT code, by perturbation theory on a 3×3×3 mesh, with the cells as VASP had relaxed them. The ions' part of κ is VASP's, with Born charges from a finite field at one k-point. The spectrum is VASP's, of independent electrons on a 3×3×3 mesh, with the empty bands raised by HSE06's shift. Tauc's line is fitted where α is 30,000 to 200,000 per cm, and no gap is given where it ends well below the cells' lowest transitions. The index is at 633 nm, from our DFT code's ε∞, with that spectrum's dispersion.", "check_against_measurements": {"summary": "Against measurements on dense films and bulk glasses of oxides and oxynitrides, this method's mean error, and its root-mean-square error in a change, were: density 1% low and 5% (45 cases); Young's modulus 18% low and 21% (29 cases); index 1% high and 3% (34 cases); dielectric constant κ 3% low and 37% (76 cases); Tauc gap 13% low and 23% (31 cases, and 1 with no value). Over amorphous materials of all sorts, they were 1% high and 2% for 50 bond lengths, and 1% high and 13% for 53 coordination numbers. No formation energy or thermal conductivity was compared. Those cases had ε∞ from VASP's finite field at one k-point, so the index and κ with our DFT code's ε∞ haven't been compared with measurements.", "properties": {"density": {"bar": "met", "least_change_taken_as_resolved": "12%"}, "Young's modulus": {"bar": "missed, with an error in a change of 21% (23% among films), against a bar of 11% and 64% for predicting no change", "least_change_taken_as_resolved": "26%"}, "refractive index": {"bar": "missed, with an error in a change of 4.1% among films, against a bar of 3.5% and 19% for predicting no change", "least_change_taken_as_resolved": "7%"}, "dielectric constant κ": {"bar": "missed, with an error in a change of 37% (45% among films), against a bar of 15% and 90% for predicting no change", "least_change_taken_as_resolved": "57%"}, "mean bond length": {"bar": "missed, with an error in a change of 2.7% among films, against a bar of 2% and 22% for predicting no change", "least_change_taken_as_resolved": "4%"}, "mean coordination number": {"bar": "missed, with an error in a change of 13% (15% among films), against a bar of 10% and 69% for predicting no change", "least_change_taken_as_resolved": "17%"}}}, "atoms_in_the_cell": {"In": 8, "O": 63, "Sn": 21, "Zn": 9}, "density_g_per_cm3": 6.561, "youngs_modulus_gpa": 134.524, "mean_coordination": 5.632, "mean_bond_length_angstrom": 2.089, "formation_energy_ev_per_atom": -1.741, "static_dielectric_constant": 14.839, "refractive_index": 2.157, "bulk_modulus_gpa": 123.446, "shear_modulus_gpa": 51.019, "electronic_dielectric_constant": 4.387, "hse06_gap_between_levels_at_gamma_ev": 2.154, "failures": [], "structure_from_the_learned_potential": {"cubic_cell_side_angstrom": 10.866, "positions_angstrom": {"In": [[6.024, 7.457, 4.729], [6.666, 10.073, 7.053], [6.747, 1.658, 1.528], [10.649, 7.078, 0.502], [9.414, 1.158, 5.609], [4.89, 2.92, 10.113], [4.211, 1.929, 7.174], [8.44, 10.032, 2.701]], "O": [[8.092, 2.876, 5.467], [7.872, 0.557, 4.173], [5.104, 0.944, 3.552], [1.379, 9.72, 1.197], [1.881, 7.038, 0.653], [8.53, 5.125, 7.123], [8.484, 0.214, 7.211], [3.019, 8.088, 6.396], [4.637, 1.782, 1.044], [10.44, 3.833, 3.743], [1.017, 9.455, 9.384], [6.682, 10.728, 9.201], [1.737, 8.464, 3.886], [0.221, 0.937, 4.224], [10.544, 6.247, 5.305], [4.509, 3.953, 8.195], [6.991, 2.48, 10.525], [9.911, 6.489, 2.369], [2.95, 4.028, 10.386], [6.75, 5.792, 8.72], [9.954, 9.112, 3.753], [9.506, 2.762, 8.807], [9.609, 8.919, 0.49], [0.526, 8.508, 6.646], [5.605, 0.799, 6.066], [0.849, 1.474, 10.059], [7.242, 8.188, 3.015], [2.384, 6.039, 3.945], [2.948, 0.159, 6.17], [0.73, 4.519, 9.152], [3.344, 6.402, 8.928], [7.017, 10.353, 1.203], [7.386, 5.438, 1.649], [4.152, 1.27, 9.107], [5.43, 4.836, 0.126], [4.543, 6.775, 1.553], [2.431, 5.297, 6.342], [5.314, 9.108, 5.796], [5.436, 6.229, 6.509], [5.191, 3.499, 5.662], [9.13, 0.203, 9.985], [4.546, 8.736, 3.347], [6.247, 8.342, 8.169], [10.23, 0.307, 1.87], [6.631, 2.614, 7.848], [9.204, 5.891, 10.302], [5.215, 5.704, 3.998], [2.837, 2.682, 4.557], [8.863, 8.451, 8.59], [0.391, 0.252, 7.182], [3.57, 9.259, 8.647], [4.317, 9.376, 0.391], [8.295, 5.392, 4.186], [1.625, 2.209, 1.735], [8.673, 2.579, 2.183], [10.654, 2.817, 6.255], [6.855, 7.863, 0.09], [2.214, 2.677, 7.489], [6.313, 3.188, 2.953], [2.7, 0.145, 3.349], [3.705, 4.03, 2.589], [7.94, 7.85, 5.66], [10.588, 3.892, 1.119]], "Sn": [[3.449, 1.968, 2.659], [7.195, 5.899, 10.584], [6.293, 4.482, 7.231], [9.168, 7.271, 4.148], [3.558, 4.591, 4.676], [10.634, 2.192, 2.583], [6.449, 2.076, 4.669], [2.567, 4.584, 8.227], [7.967, 9.37, 10.132], [1.951, 9.716, 7.464], [4.17, 10.321, 4.647], [7.941, 1.593, 8.968], [0.062, 10.587, 10.799], [5.641, 8.59, 1.63], [1.519, 7.099, 5.466], [5.465, 4.909, 2.198], [0.882, 10.073, 3.129], [9.063, 4.616, 2.391], [4.461, 7.596, 7.724], [9.543, 4.365, 5.531], [1.168, 3.278, 10.814]], "Zn": [[9.982, 9.591, 7.57], [4.734, 10.511, 9.799], [3.52, 5.969, 10.851], [7.854, 7.131, 7.538], [9.617, 4.665, 8.812], [2.841, 7.356, 2.59], [1.514, 1.828, 5.686], [2.53, 8.786, 10.635], [0.343, 2.001, 8.156]]}}, "structure_relaxed_by_dft": {"cubic_cell_side_angstrom": 10.822, "positions_angstrom": {"In": [[6.0, 7.429, 4.716], [6.659, 10.015, 7.024], [6.728, 1.646, 1.514], [10.604, 7.068, 0.498], [9.381, 1.139, 5.58], [4.871, 2.915, 10.07], [4.189, 1.922, 7.127], [8.431, 9.983, 2.657]], "O": [[8.07, 2.861, 5.422], [7.842, 0.53, 4.147], [5.085, 0.926, 3.53], [1.362, 9.648, 1.188], [1.872, 6.989, 0.646], [8.48, 5.096, 7.089], [8.463, 0.205, 7.183], [2.991, 8.049, 6.373], [4.618, 1.745, 1.018], [10.427, 3.836, 3.727], [0.994, 9.393, 9.344], [6.646, 10.701, 9.161], [1.759, 8.427, 3.87], [0.222, 0.929, 4.203], [10.483, 6.228, 5.306], [4.501, 3.945, 8.156], [6.976, 2.504, 10.483], [9.891, 6.483, 2.374], [2.938, 4.013, 10.342], [6.713, 5.754, 8.689], [9.933, 9.087, 3.755], [9.483, 2.759, 8.799], [9.535, 8.889, 0.523], [0.505, 8.464, 6.611], [5.587, 0.772, 6.035], [0.86, 1.458, 10.015], [7.249, 8.137, 3.01], [2.329, 5.982, 3.904], [2.923, 0.159, 6.144], [0.727, 4.54, 9.113], [3.344, 6.394, 8.891], [6.971, 10.302, 1.19], [7.36, 5.419, 1.65], [4.121, 1.279, 9.058], [5.4, 4.819, 0.127], [4.522, 6.757, 1.558], [2.423, 5.288, 6.314], [5.261, 9.043, 5.832], [5.421, 6.207, 6.481], [5.166, 3.477, 5.629], [9.084, 0.202, 9.951], [4.576, 8.715, 3.363], [6.242, 8.31, 8.185], [10.189, 0.319, 1.848], [6.618, 2.593, 7.793], [9.164, 5.876, 10.27], [5.179, 5.682, 3.991], [2.827, 2.658, 4.532], [8.844, 8.399, 8.583], [0.388, 0.256, 7.139], [3.555, 9.237, 8.612], [4.291, 9.34, 0.397], [8.247, 5.375, 4.174], [1.617, 2.201, 1.718], [8.637, 2.577, 2.194], [10.613, 2.809, 6.23], [6.81, 7.822, 0.103], [2.202, 2.681, 7.459], [6.274, 3.168, 2.933], [2.692, 0.136, 3.326], [3.68, 4.007, 2.558], [7.907, 7.858, 5.666], [10.539, 3.902, 1.096]], "Sn": [[3.439, 1.949, 2.633], [7.163, 5.872, 10.546], [6.276, 4.462, 7.19], [9.11, 7.261, 4.136], [3.528, 4.565, 4.647], [10.597, 2.192, 2.576], [6.428, 2.056, 4.643], [2.564, 4.582, 8.195], [7.909, 9.329, 10.092], [1.93, 9.672, 7.437], [4.154, 10.274, 4.642], [7.916, 1.593, 8.936], [0.058, 10.543, 10.749], [5.616, 8.562, 1.633], [1.506, 7.062, 5.433], [5.442, 4.891, 2.193], [0.887, 10.026, 3.113], [9.042, 4.617, 2.381], [4.459, 7.59, 7.684], [9.51, 4.349, 5.506], [1.156, 3.271, 10.759]], "Zn": [[9.933, 9.539, 7.531], [4.704, 10.492, 9.776], [3.525, 5.942, 10.803], [7.832, 7.092, 7.526], [9.578, 4.664, 8.778], [2.777, 7.284, 2.537], [1.505, 1.81, 5.663], [2.532, 8.734, 10.576], [0.35, 1.999, 8.113]]}}, "run_times": ["r²SCAN response to a field in our DFT code, 4 runs (96 to 101 atoms): 30 to 41 s each on one H100."]}